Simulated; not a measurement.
{"formula": "BaAg2Sn", "space_group": "R-3m", "property": "core-level shift in X-ray photoemission", "of": {"line": "Ba 3d", "reference": "barium, in space group 229"}, "method": {"name": "r²SCAN without spin–orbit coupling, with a core electron lifted to the Fermi level on one atom in a supercell of 32 atoms, and the valence electrons relaxed (ΔSCF). Our own script subtracts the reference crystal's result", "program": "VASP 6.6.1", "known_error": "In our tests on 43 lines of metals it missed the measured shifts by 0.3 eV on average, and Pd's and Pt's in intermetallics were about 0.6 too high."}, "notes": ["A positive shift is a higher binding energy than the reference's. The initial-state part is from the level's depth in the ground state, and the screening part is positive where the hole is screened less well than in the reference. Satellites, vibrations and surfaces are left out.", "The level's depth is from the crystal's own cell, and the screening part from two runs of the supercell with the same settings, with the hole and without. There the hole's atom is a species of its own, and the others may have softer PAW files.", "The reference was calculated at its measured structure."], "values": {"binding_energy_from_the_fermi_level_eV": 780.41, "binding_energy_shift_eV": -0.09, "initial_state_part_eV": -0.42, "screening_part_eV": 0.34, "counted_from": "the Fermi level", "reference_counted_from": "the Fermi level"}, "structure": {"cell": {"a": 4.847, "c": 16.863}, "sites": [["Ba", "3a", 0, 0, 0], ["Ag", "6c", 0, 0, 0.199], ["Sn", "3b", 0, 0, 0.5]], "relaxed_in": "r²SCAN", "starting_structure": "a calculated one from the Alexandria database"}, "ground_state": {"method": "r²SCAN", "program": "our DFT code", "energy_above_hull_meV_per_atom": 78, "magnetic_order": "none"}, "notes_on_the_results": {"notes": ["The remaining notes are on the crystal's structure and ground state.", "Another structure of this formula, one from Alexandria in space group Pnma, lies 17 meV per atom below the crystal."]}, "run_times": {"this_property": ["VASP, r²SCAN ground state with its core levels, 2 runs: 29 s (1 atom, 15×15×15 k-mesh) and 1.9 min (4 atoms, 1,936 k-points) on 16 vCPUs.", "VASP, r²SCAN ΔSCF core-level binding energy from a ground state and a core-hole run, 2 runs: 3.3 min (32 atoms, 25 k-points) and 5.8 min (27 atoms, 3×3×3 k-mesh) on 16 vCPUs (AMD EPYC).", "Together these used 3.1 vCPU-hours.", "Its runs, timed or not, include those on its reference."]}}